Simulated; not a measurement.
{"formula": "AgIn5S8", "space_group": "F-43m", "property": "point defect", "of": {"defect": "Sr on Ag's site"}, "method": {"name": "r²SCAN supercell at one k-point, searched from several starting structures in PBEsol, corrected for its size, and set against HSE06's band edges", "program": "VASP 6.6.1, with our DFT code for the band edges and the permittivity, and pydefect 0.10.1 for the correction"}, "notes": ["Only the nearest neighbours are listed, so longer bonds may be left out.", "The remaining notes are on the crystal's structure and ground state.", "r²SCAN puts Cu's and Ag's filled d levels too high, so such a compound's gap is typically 0.6 to 1.1 eV too narrow, and can close."], "caution": "Some of these results are doubtful; see the notes after them.", "values": {"host_band_gap_eV": 0.95, "stable_charges": [1, 0], "transition_levels": [{"charges": "+1/0", "above_valence_band_eV": 0.94, "below_conduction_band_eV": 0.01, "kind": "shallow donor"}], "formation_energy_with_fermi_level_at_valence_band_top_eV": {"+1": 0.0, "0": 0.94}, "formation_energy_with_fermi_level_in_mid_gap_eV": 0.47, "growth_for_these_energies": {"favours_the_defect": "most", "chemical_potentials_from_elements_at_0_K_eV": {"Sr": -4.19, "Ag": -0.05}, "in_equilibrium_with": ["solid In₂S₃ from the Materials Project", "solid InS from the Materials Project", "solid SrIn₂S₄ from the Materials Project"]}}, "structure": {"cell": {"a": 10.882}, "sites": [["Ag", "4a", 0, 0, 0], ["In", "4c", 0.25, 0.25, 0.25], ["In", "16e", 0.6309, 0.6309, 0.6309], ["S", "16e", 0.3839, 0.3839, 0.3839], ["S", "16e", 0.8676, 0.8676, 0.8676]], "relaxed_in": "r²SCAN", "starting_structure": "a calculated one from the Materials Project"}, "ground_state": {"method": "r²SCAN", "program": "our DFT code", "energy_above_hull_meV_per_atom": 0, "magnetic_order": "none"}, "notes_on_the_results": {"notes": ["Charges from +1 to −1 were calculated, in a supercell of 56 atoms whose images lie 10.9 Å apart. There, at one mean-value k-point, away from Γ, VASP relaxed ten defect structures with PBEsol, and then, with r²SCAN, the best at each charge that the defect held. A relaxation stops, often at its first step in the second functional, once it is predicted to gain under 4 meV more in the first or 8 meV in the second, and that gain is counted. One that runs out of steps may have up to 50 meV left. The size correction (after Kumagai and Oba) uses a static permittivity of 12.8, from our DFT code's perturbation theory with r²SCAN. That functional gives this crystal a direct gap of only 0.51 eV, so the permittivity is a rough one, from a coarse k-mesh that avoids the points of high symmetry.", "Aligned by the mean electrostatic potential, HSE06's valence-band top lies 0.45 eV below r²SCAN's, and its conduction-band bottom 0.08 eV above r²SCAN's, whose gap is 0.43 eV with the supercell's settings. Unless it is said below, a deep level stays put while those edges move, so its depth changes by that edge's shift.", "The level (+1/0) is shallow: no deeper state of its electron was found by a search that began in PBEsol, and a hydrogen-like model with a calculated band mass of 0.14 free-electron masses binds it by roughly 0.011 eV.", "At a charge of +1, it has 4 S at 2.69 Å, where Ag had 4 S at 2.50 Å.", "At a charge of −1 the extra electrons spread widely from each of the search's usual starting structures that settled in PBEsol, whose conduction band lies too low. So four distorted starting structures were relaxed again at a k-point where that band lies 0.77 eV higher. None gave a settled structure with those electrons localised in the gap. A DX centre isn't ruled out.", "The remaining notes are on the crystal's structure and ground state.", "Learned potentials relaxed some other structures of this formula and put them higher, and DFT didn't calculate them, so one may still be lower."], "on_the_method": {"known_error": "Twenty donors' levels were 0.15 eV from measured ones on average, but the seven deeper than 0.1 eV were 0.4 off and the worst 1.4; formation energies were 0.5 eV off for Schottky and Frenkel pairs, nearly all in halides, and a like calculation of neutral oxygen vacancies was 0.8 eV off."}}, "run_times": {"this_property": ["Our DFT code, r²SCAN single point (14 atoms, 3×3×3 k-mesh): 5 s on 4 vCPUs (AMD EPYC 9R45).", "Our DFT code, HSE06 single point with band energies (14 atoms, 4×4×4 k-mesh, bands at 1 k-point): 77 s on 16 vCPUs (Intel Xeon).", "Our DFT code, HSE06 single point (14 atoms, 4×4×4 k-mesh): 43 s on 16 vCPUs (Intel Xeon).", "Our DFT code, r²SCAN single point with band energies (14 atoms, 4×4×4 k-mesh, bands at 4 k-points): 20 s on 4 vCPUs (Intel Xeon).", "Our DFT code, r²SCAN DFPT permittivity and Born charges with their ground state (14 atoms, 3×3×3 k-mesh): 5.4 min on 4 vCPUs (Intel Xeon).", "Our DFT code, r²SCAN DFPT Γ-point phonons with their ground state (14 atoms, 3×3×3 k-mesh): 10 min on 16 vCPUs (Intel Xeon).", "pydefect, finite-size charge corrections, 9 runs: 2 to 3 s each on 4 vCPUs (Intel Xeon), summing to 19 s.", "Its runs, timed or not, include those on the perfect crystal, and any on an element, but not those behind its hull of competing phases."]}}